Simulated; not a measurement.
{"defect": "a vacancy of O", "passivant": "2 H", "place": "6.5 Å into the amorphous HfO₂ from interface 1, the upper (001) face of Si under HfO₂", "stack": "HfO₂ on Si(001)", "series": ["the passivants of one O vacancy (at O140, a vacancy of O) in a stack of HfO₂ on Si(001), by the passivant", "2 H at the O vacancy of amorphous HfO₂ in a stack of HfO₂ on Si(001), by its depth at interface 1, the upper (001) face of Si under HfO₂"], "model": "The clean cell has 237 atoms and is 10.9 × 10.9 Å in the plane. It repeats 17 Å of Si and 14 Å of amorphous HfO₂, with no vacuum. The cell is a periodic stack of 17 Å of Si(001), at its own r²SCAN lattice in the plane, and 14 Å of amorphous HfO₂, of about 10.0 g/cm³. The channel's two faces have 24 Si–O and 4 Si–H bonds, and 2 Si–Si between their own atoms. The film has just enough oxygen to close every shell. The learned potentials NEP89 and PET-MAD melted the film and cooled it over about 160 ps, with restraints that kept the faces' chosen bonds, the layers and a small dipole, and kept it from crystallising. It was chosen from several such quenches for a clean gap and a weak field in the channel, in r²SCAN. r²SCAN made and undid 24 defects in it, to let it settle, and relaxed its atoms and its period. A real interface has many local structures, and this is only one model.", "method": "Plane-wave PAW DFT in our DFT code, with waves that fade out about a cutoff of 510 eV and end at 561, the one k-point (¼, ¼, ¼) and 0.01 eV of Gaussian smearing. The meta-GGA r²SCAN and the screened hybrid HSE06 each relaxed all the atoms, at a fixed lattice. The learned potential PET-MAD, which knows no charge, relaxed 34 starts of the bare defect and 56 with the passivant, and proposed their forms. Rough neutral single points, and then the relaxed states' orbitals, suggested which charges could be stable with the Fermi level between about -1.6 and 2.7 eV on HSE06's scale below. No charge past ±4 was tried, nor past ±2 in a cell that differs from the clean one only by an O atom or an added H. r²SCAN relaxed the likeliest forms, and any that were built by rule, with the charge +2, +1 or 0 when bare and +4, +3, +2 or 0 with the passivant. In each charge that the bare defect or the passivated one held, it also relaxed any new form among the lowest two that another learned potential found from those forms and 32 or more distortions. For the bare and the passivated defect that search had two rounds, whose starts and forms are counted together, repeats included. The second had more and other distortions, and handed up to twice as many forms to r²SCAN. In the end each charge's Gaussian was moved across the layers from the defect's centre, by its fitted dipole over that charge and by 4 Å at most. The dipole was fitted again there, and that correction is the one used unless it gave a lower energy. The forms were then ranked again. HSE06 relaxed the lowest of them, and further starts. Each charge's lowest state was then solved again with a free spin and a search for lower electronic states. A charge counts only if it stays at the defect, and its periodic images are removed by this study's own solution of Komsa and Pasquarello's model for layered dielectrics. The single points are only of the charges that HSE06 holds. So small a cell can't show a shallow level. A layer's band edges are calculated apart, in the same functional on a k-mesh, and lined up by the potential at its inner atoms. They are the bulk material's, and lack a thin layer's confinement, though a monolayer's are those of the lone sheet. A crystal's have r²SCAN's shift from spin–orbit coupling, which nothing else has, and a glass's lie in the tails of its bands. No energy has vibrations or temperature.", "known_errors": "Against 10 measured activation energies of H₂'s reaction with dangling bonds and of the H's loss, with zero-point terms, HSE06 was 0.35 eV off on average (16% of their size). That missed our marks, but beat predicting no change between like cases. The others' mean misses were: HISS 0.36 eV (17%), r²SCAN 0.39 eV (18%). At the Si and Ge of a channel, its barriers counted from H₂ in the gas were on average 0.33 eV too low (21%), and its energies to free an H atom 0.48 eV too high (18%). Some of the measured barriers count from H₂ dissolved in the oxide, which could move that first error by 0.1 eV (6%) either way. Those are all in Si, SiGe, SiC or SiO₂, and no other material's, passivant's or step's energy was checked. r²SCAN's anharmonic X–H stretches were on average 2.6% from 12 measured ones, some of them on free surfaces. That failed our check, as it did no better between like cases than predicting no change. Against 10 measured levels of dangling bonds at Si and SiC under SiO₂, HSE06 was 0.58 eV off on average (28% of the gap). That failed our check, as it did no better between like cases than predicting no change. On Si its +1/0 levels were on average 0.31 eV too low (28%), and its 0/−1 levels 0.13 eV too high (12%). On SiC those of a C adatom over a second-layer C, which may not be the measured centre, were 2.01 eV too high (62%). Against 46 measured levels of main-group defects in bulk crystals, placed in the middle of such stacks' channels, HSE06 gave a value for 43, and was 0.13 eV off on average (7% of the gap). That missed our marks, but beat predicting no change between like cases. Against 24 measured levels of transition metals placed likewise, HSE06 was 0.18 eV off on average (13% of the gap). That passed our check. Against 9 measured levels in insulators, which are less surely assigned, HSE06 gave a value for 7, and was 0.54 eV off on average (8% of the insulator's calculated gap), mostly too low. That missed our marks, but beat predicting no change between like cases. Against 36 measured valence offsets at insulators, HSE06 was 0.73 eV off on average (36% of their size), mostly too low. That missed our marks, but beat predicting no change between like cases. HSE06's isotropic hyperfine couplings were a median of 22% from 9 measured ones. That missed our marks, but beat predicting no change between like cases. This stack's HSE06 barrier for holes from Si into amorphous HfO₂, as a mean over its interfaces, is 0.20 eV (8%) under the median of 6 laboratories' measurements, which span 0.6 eV. This stack's HSE06 barrier for electrons from the valence edge of Si into amorphous HfO₂, as a mean over its interfaces, is 0.07 eV (2%) under one laboratory's measurement. A 4×4 k-mesh moved r²SCAN's formation energies of seven defects by up to 0.03 eV (about 1%) in a stack on Si that is 12 Å wide, and a Si vacancy's by 0.18 eV (about 5%) in one of 11 Å. The search for forms had one round unless the method says two, and it can miss a lower one, above all in a glass. After one round, a harder search put some charge over 0.1 eV lower in r²SCAN in 18 of 70 random defects, by 0.55 eV on average (19% of those formation energies) and up to 1.3. After two, a third round did so in 8 of 50 others, by 0.47 eV on average (23% of those formation energies) and up to 1.0. A state with fewer than two unpaired electrons had our DFT code's light search for lower electronic states, and its standard one lowered none of 180 such states. In 139 defects, VASP's r²SCAN levels on the same structures differed by 0.02 eV on average (0.8% of the first layer's HSE06 gap). In 73 cases drawn at random, a wider search from another seed found a passivated form over 0.1 eV lower in r²SCAN for 21, by up to 3.44 eV (74% of its binding energy). In 69 cases, VASP's r²SCAN binding energy on the same structures differed by 0.03 eV on average (0.5%).", "notes": ["In HSE06's charge +4 the passivant has left the vacancy's neighbours, and bonds only to O188 and O233. That charge's energies and levels are those of the open vacancy with the passivant beside it.", "In HSE06's charge +3 the passivant has left the vacancy's neighbours, and bonds only to O233 and O216. That charge's energies and levels are those of the open vacancy with the passivant beside it.", "The lone interstitial: In HSE06's charge +1 it brings the new bonds O131–Hf215 and O233–H238.", "At a level outside the gap of Si, one of the two charges would in time give its carrier to those bands. It stays at the defect here, since this thin cell's gap is wider or its own atoms hold it.", "Bare: No vacancy was annealed. An ionic glass can close up around an ionised one, so charge +2 may reach lower forms, which would raise its levels. In two bulk cells of amorphous IGZO, anneals gained 0.5 to 0.9 eV, though much of that may have been the glass's own ageing.", "Bare: The defect may have further levels in its own layer's wider gap, since a charge whose orbital lies in the bands of Si can't be kept on it here.", "With the passivant: In charge +4 the atoms ended in different forms in HSE06 and r²SCAN, so part of their difference is one of structure.", "With the passivant: In HSE06 the far atoms' potential fits the model of charge +4 and +3 poorly, so its correction is less sure.", "With the passivant: The defect may have further levels in its own layer's wider gap, since a charge whose orbital lies in the bands of Si can't be kept on it here.", "With the passivant: In charge +4 it lies 7.0 Å into the amorphous HfO₂ from interface 2, the lower (001) face of Si under HfO₂.", "With the passivant: In charge +3 it lies 6.7 Å into the amorphous HfO₂ from interface 2, the lower (001) face of Si under HfO₂."], "conventions": "Edges, levels and orbitals count from each functional's own valence edge of Si, where that layer comes nearest to the bare defect, though a lone interstitial inside that layer counts from the edge at its own place. A built-in field makes that edge vary with depth, which moves any energy that changes the charge. A binding energy is what it takes to remove the passivant, and a reaction energy is negative where passivation gives energy off. An energy at an edge or at mid-gap has the Fermi level there in Si, and each defect in its lowest held charge. Atoms keep their numbers in the clean stack, added ones follow those, and z runs across the layers. Each near atom is at its periodic image nearest the defect, so a bond may cross the cell's edge. An IAO charge is an atom's charge in our DFT code's intrinsic atomic orbitals.", "band_edges_eV": {"HSE06": {"Si": {"valence": 0.0, "conduction": 1.13}, "amorphous HfO₂": {"valence": -2.39, "conduction": 3.16}}, "HISS": {"Si": {"valence": 0.0, "conduction": 1.41}, "amorphous HfO₂": {"valence": -2.72, "conduction": 3.64}}, "TASK": {"Si": {"valence": 0.0, "conduction": 1.0}, "amorphous HfO₂": {"valence": -2.12, "conduction": 3.2}}, "r²SCAN": {"Si": {"valence": 0.0}, "amorphous HfO₂": {"valence": -1.88, "conduction": 2.56}}, "G₀W₀ from HSE06, in the bulk crystal, on HSE06's scale, with no like correction to the defect's levels": {"known_error": "G₀W₀'s edges aren't shown to be better than the hybrids'. It has no vertex terms or vibrations, its gap of Si is 1.41 eV, or 26% over the 1.12 measured at room temperature, and a start from r²SCAN made seven crystals' gaps 6 to 15% narrower.", "Si": {"valence": -0.55}}}, "binding_energy_eV": {"against 2 free H atoms": {"with both in charge +2": {"HSE06": 5.48, "HISS": 5.57, "r²SCAN": 5.57}, "with both in charge 0": {"HSE06": 5.77, "HISS": 5.96, "r²SCAN": 5.98}, "at the valence edge": {"HSE06": 5.48, "HISS": 5.57, "r²SCAN": 5.57}, "at mid-gap": {"HSE06": 5.48, "HISS": 5.57, "r²SCAN": 5.57}, "at the conduction edge": {"HSE06": 5.53, "HISS": 5.76, "r²SCAN": 5.6}}, "against 2 separate atoms of interstitial H, as found at one place 6.9 Å into the amorphous HfO₂": {"at the valence edge, where HSE06 gives that the charge +1": {"r²SCAN": 0.05}, "at mid-gap, where HSE06 gives that the charge +1": {"HSE06": 0.6, "r²SCAN": 0.81}, "at the conduction edge, where HSE06 gives that the charge +1": {"HSE06": 1.78, "r²SCAN": 1.6}}}, "reaction_energy_at_mid-gap_eV": {"exchanging atoms with H₂ molecules": {"HSE06": -0.95, "HISS": -1.05, "r²SCAN": -0.9}}, "effect on the gap of Si": {"bare, it has a deep level in the gap; with the passivant, it has a deep level in the gap": ["HSE06", "HISS", "TASK", "r²SCAN"]}, "lowest_held_charges_as_the_Fermi_level_rises_through_that_gap": {"bare": {"HSE06": ["+2", "+1"], "HISS": ["+2", "+1"], "TASK": ["+2", "+1"], "r²SCAN": ["+2", "+1"]}, "passivated": {"HSE06": ["+2", "0"], "HISS": ["+2", "0"], "TASK": ["+2", "0"]}}, "charge_transition_levels_eV": {"bare": {"+2/+1": {"HSE06": 0.87, "HISS": 1.06, "TASK": 0.68, "r²SCAN": 0.6}, "+1/0": {"HSE06": 1.36, "HISS": 1.6, "TASK": 1.25}}}, "agreement_of_the_functionals": {"spread_of_the_binding_energy_at_mid-gap": "0.09 eV, or 2% of HSE06's binding energy", "all_give_the_reaction_with_the_elements_one_sign": true}, "bare_at_mid-gap_in_HSE06": [{"charge": "+2", "net_spin_moment_mu_B": 0, "atoms": [{"atom": "Hf190", "bonds_angstrom": {"O186": 1.99, "O231": 2.012, "O162": 2.013, "O216": 2.04, "O209": 2.041}, "iao_charge": 1.5, "iao_charge_in_the_clean_stack": 1.51}, {"atom": "Hf148", "bonds_angstrom": {"O150": 1.974, "O229": 2.062, "O188": 2.071, "O162": 2.17, "O200": 2.201, "O189": 2.322, "O226": 2.724}, "iao_charge": 1.54, "iao_charge_in_the_clean_stack": 1.54}, {"atom": "Hf171", "bonds_angstrom": {"O149": 2.023, "O144": 2.029, "O209": 2.16, "O207": 2.218, "O189": 2.241, "O232": 2.246, "O200": 2.376}, "iao_charge_in_the_clean_stack": 1.56}, {"atom": "Hf142", "bonds_angstrom": {"O191": 2.023, "O203": 2.081, "O195": 2.12, "O157": 2.143, "O173": 2.155, "O178": 2.253, "O234": 2.312}, "iao_charge": 1.51, "iao_charge_in_the_clean_stack": 1.51}, {"atom": "O172", "bonds_angstrom": {"Hf205": 2.079, "Hf130": 2.173, "Hf168": 2.174}, "bond_angles_degrees": [96.8, 127.5, 131.5], "iao_charge": -0.81, "iao_charge_in_the_clean_stack": -0.79}, {"atom": "O162", "bonds_angstrom": {"Hf190": 2.013, "Hf168": 2.161, "Hf148": 2.17}, "bond_angles_degrees": [100.9, 122.0, 133.2], "iao_charge": -0.78, "iao_charge_in_the_clean_stack": -0.81}, {"atom": "Hf170", "bonds_angstrom": {"O184": 1.985, "O216": 2.017, "O208": 2.042, "O222": 2.061, "O188": 2.197}, "iao_charge": 1.61, "iao_charge_in_the_clean_stack": 1.61}], "distances_across_the_defect_angstrom": {"Hf148–Hf171": 3.58, "Hf190–Hf171": 3.63, "Hf190–Hf148": 3.66}, "new_bonds_angstrom": {"Hf148–O226": 2.72}, "broken_bonds_angstrom": {"Hf142–O172": 3.05, "O162–Hf170": 2.89}, "largest_move_of_a_host_atom_angstrom": {"beyond": 0.16}, "localised_orbitals": [{"eV": 1.98, "spin": "both", "filling": 0.0, "largest_shares": {"Hf148": 0.11, "Hf171": 0.09, "Hf190": 0.05, "O162": 0.04}}], "included_correction_for_periodic_images_eV": 0.17}], "passivated_in_HSE06": [{"charge": "+4", "net_spin_moment_mu_B": 0, "atoms": [{"atom": "H238", "bonds_angstrom": {"O188": 0.965}, "iao_charge": 0.36}, {"atom": "H239", "bonds_angstrom": {"O233": 0.979}, "iao_charge": 0.37}, {"atom": "Hf190", "bonds_angstrom": {"O186": 1.975, "O162": 1.987, "O209": 2.036, "O231": 2.056, "O216": 2.07}, "iao_charge": 1.5, "iao_charge_in_the_clean_stack": 1.51}, {"atom": "Hf148", "bonds_angstrom": {"O150": 1.997, "O229": 2.071, "O162": 2.132, "O200": 2.138, "O189": 2.206, "O226": 2.278, "O188": 2.313}, "iao_charge": 1.54, "iao_charge_in_the_clean_stack": 1.54}, {"atom": "Hf171", "bonds_angstrom": {"O149": 2.011, "O144": 2.048, "O207": 2.16, "O209": 2.17, "O189": 2.192, "O232": 2.299, "O200": 2.327}, "iao_charge": 1.53, "iao_charge_in_the_clean_stack": 1.56}, {"atom": "O128", "bonds_angstrom": {"Hf220": 1.945, "Hf136": 1.948}, "bond_angles_degrees": [140.2], "iao_charge": -0.72}, {"atom": "Hf215", "bonds_angstrom": {"O221": 2.009, "O151": 2.016, "O161": 2.084, "O158": 2.108, "O233": 2.178, "O131": 2.398}, "iao_charge": 1.6, "iao_charge_in_the_clean_stack": 1.61}, {"atom": "Hf136", "bonds_angstrom": {"O128": 1.948, "O228": 2.047, "O201": 2.066, "O200": 2.147, "O214": 2.174, "O207": 2.212}, "iao_charge": 1.53, "iao_charge_in_the_clean_stack": 1.53}], "distances_across_the_defect_angstrom": {"Hf148–Hf171": 3.48, "Hf190–Hf171": 3.62, "Hf190–Hf148": 3.72}, "new_bonds_angstrom": {"O118–Hf143": 2.56, "O131–Hf215": 2.4, "Hf148–O226": 2.28, "Hf160–O228": 2.16, "O188–H238": 0.96, "O233–H239": 0.98}, "broken_bonds_angstrom": {"O128–Hf215": 3.27, "Hf136–O233": 2.99, "Hf142–O172": 3.26, "Hf143–O158": 2.85, "Hf156–O228": 3.24, "O162–Hf170": 3.35}, "largest_move_of_a_host_atom_angstrom": {"within 5 Å": 0.89, "beyond": 0.3}, "localised_orbitals": [{"eV": 1.76, "spin": "both", "filling": 0.0, "share_on_the_near_atoms": 0.51, "largest_shares": {"Hf171": 0.1, "Hf148": 0.09, "Hf190": 0.06, "O162": 0.05}}]}, {"charge": "+3", "net_spin_moment_mu_B": 1, "atoms": [{"atom": "H238", "bonds_angstrom": {"O233": 0.979}, "iao_charge": 0.37}, {"atom": "H239", "bonds_angstrom": {"O216": 0.99}, "iao_charge": 0.38}, {"atom": "Hf190", "bonds_angstrom": {"O162": 1.99, "O209": 1.99, "O186": 2.026, "O231": 2.05, "O216": 2.185}, "iao_charge": 1.38, "iao_charge_in_the_clean_stack": 1.51}, {"atom": "Hf148", "bonds_angstrom": {"O150": 2.008, "O229": 2.1, "O188": 2.143, "O162": 2.161, "O200": 2.215, "O189": 2.257}, "iao_charge": 1.42, "iao_charge_in_the_clean_stack": 1.54}, {"atom": "Hf171", "bonds_angstrom": {"O149": 2.051, "O144": 2.055, "O207": 2.161, "O209": 2.178, "O189": 2.206, "O232": 2.33, "O200": 2.386}, "iao_charge": 1.41, "iao_charge_in_the_clean_stack": 1.56}, {"atom": "O128", "bonds_angstrom": {"Hf220": 1.946, "Hf136": 1.963}, "bond_angles_degrees": [133.9], "iao_charge": -0.73}, {"atom": "Hf215", "bonds_angstrom": {"O151": 2.023, "O221": 2.023, "O161": 2.089, "O158": 2.122, "O233": 2.156, "O131": 2.34}, "iao_charge": 1.62, "iao_charge_in_the_clean_stack": 1.61}, {"atom": "Hf136", "bonds_angstrom": {"O128": 1.963, "O201": 2.048, "O228": 2.062, "O200": 2.147, "O214": 2.17, "O207": 2.185}, "iao_charge": 1.53, "iao_charge_in_the_clean_stack": 1.53}], "distances_across_the_defect_angstrom": {"Hf190–Hf148": 3.34, "Hf190–Hf171": 3.35, "Hf148–Hf171": 3.38}, "new_bonds_angstrom": {"O118–Hf143": 2.54, "O131–Hf215": 2.34, "Hf160–O228": 2.17, "O216–H239": 0.99, "O233–H238": 0.98}, "broken_bonds_angstrom": {"O128–Hf215": 3.28, "Hf136–O233": 3.01, "Hf142–O172": 3.04, "Hf143–O158": 2.84, "Hf156–O228": 3.22, "O162–Hf170": 2.99}, "largest_move_of_a_host_atom_angstrom": {"beyond": 0.29}, "hirshfeld_spins": {"Hf190": 0.26, "Hf171": 0.21}, "hyperfine_couplings_MHz": [{"atom": "Hf190", "isotope": "Hf-177", "isotropic": 111.7, "principal_values": [100.3, 101.4, 133.3]}, {"atom": "Hf148", "isotope": "Hf-177", "isotropic": 64.3, "principal_values": [51.9, 55.9, 85.0]}, {"atom": "Hf171", "isotope": "Hf-177", "isotropic": 48.3, "principal_values": [36.5, 39.2, 69.3]}, {"atom": "O162", "isotope": "O-17", "isotropic": -7.9, "principal_values": [-16.3, -3.9, -3.6]}], "localised_orbitals": [{"spin": "up", "filling": 1.0, "largest_shares": {"Hf190": 0.18, "Hf148": 0.17, "Hf171": 0.13, "H238": 0.06}}, {"eV": 1.65, "spin": "down", "filling": 0.0, "share_on_the_near_atoms": 0.8, "largest_shares": {"Hf190": 0.2, "Hf148": 0.18, "Hf171": 0.15, "H238": 0.06}}], "included_correction_for_periodic_images_eV": 0.26}, {"charge": "+2", "net_spin_moment_mu_B": 0, "atoms": [{"atom": "H238", "bonds_angstrom": {"Hf190": 2.049, "Hf171": 2.171}, "bond_angles_degrees": [106.7, 107.2, 110.1], "iao_charge": -0.29}, {"atom": "H239", "bonds_angstrom": {"O233": 0.977}, "iao_charge": 0.38}, {"atom": "Hf190", "bonds_angstrom": {"O162": 2.022, "O186": 2.034, "O209": 2.047, "H238": 2.049, "O231": 2.057, "O216": 2.065}, "iao_charge": 1.46, "iao_charge_in_the_clean_stack": 1.51}, {"atom": "Hf148", "bonds_angstrom": {"O150": 2.003, "O188": 2.083, "O229": 2.084, "O162": 2.225, "O200": 2.241, "O189": 2.259}, "iao_charge": 1.49, "iao_charge_in_the_clean_stack": 1.54}, {"atom": "Hf171", "bonds_angstrom": {"O149": 2.049, "O144": 2.068, "O209": 2.152, "O207": 2.168, "H238": 2.171, "O189": 2.221, "O232": 2.326, "O200": 2.418}, "iao_charge": 1.49, "iao_charge_in_the_clean_stack": 1.56}, {"atom": "O128", "bonds_angstrom": {"Hf220": 1.947, "Hf136": 1.958}, "bond_angles_degrees": [135.1], "iao_charge": -0.73}, {"atom": "Hf215", "bonds_angstrom": {"O221": 2.007, "O151": 2.02, "O161": 2.078, "O158": 2.134, "O233": 2.144, "O131": 2.409}, "iao_charge": 1.61, "iao_charge_in_the_clean_stack": 1.61}, {"atom": "Hf136", "bonds_angstrom": {"O128": 1.958, "O201": 2.045, "O228": 2.048, "O200": 2.147, "O207": 2.178, "O214": 2.184}, "iao_charge": 1.52, "iao_charge_in_the_clean_stack": 1.53}], "distances_across_the_defect_angstrom": {"Hf190–Hf148": 3.37, "Hf148–Hf171": 3.4, "Hf190–Hf171": 3.4}, "new_bonds_angstrom": {"O118–Hf143": 2.75, "O131–Hf215": 2.41, "Hf160–O228": 2.18, "Hf171–H238": 2.17, "Hf190–H238": 2.05, "O233–H239": 0.98}, "broken_bonds_angstrom": {"O128–Hf215": 3.19, "Hf136–O233": 2.97, "Hf142–O172": 2.95, "Hf156–O228": 3.21}, "largest_move_of_a_host_atom_angstrom": {"within 5 Å": 0.84, "beyond": 0.26}, "included_correction_for_periodic_images_eV": 0.14, "near_atoms_angstrom": {"H238": [0.1, -0.31], "H239": [-0.05, 1.24, 1.45], "Hf148": [0.73, -1.31, -1.24], "O200": [1.46, -1.67], "O233": [0.84, 1.64, 1.46], "Hf190": [-2.28, -0.7, 0.14], "O188": [0.8, -2.35, 0.56], "Hf171": [-0.77, 1.69, -1.74], "O231": [-1.92, 0.69, 1.61], "O162": [-1.29, -2.16, -0.85], "O189": [-0.38, -0.19, -2.86], "O209": [-2.62, 0.66, -1.36], "O216": [-1.8, -1.83, 1.8], "O232": [-1.52, 2.88, 0.12], "O221": [2.71, -0.8, 1.64], "O207": [0.58, 3.22, -1.02], "O229": [2.78, -1.66, -1.32], "Hf215": [1.9, 0.5, 2.93], "Hf136": [2.58, 2.38, -0.82], "O161": [-0.03, 0.43, 3.7], "O128": [3.61, 1.16, 0.31], "O150": [0.56, -3.0, -2.31], "Hf206": [2.35, -2.77, 1.89], "O144": [0.04, 2.41, -3.5], "O186": [-4.06, -1.42], "Hf220": [4.29, -0.66, 0.12], "O149": [-2.05, 3.14, -2.42], "O228": [2.49, 3.71], "O214": [2.37, 2.88, -2.94], "O131": [2.01, -1.66, 4.0], "O151": [3.37, 1.89, 2.96], "O201": [4.44, 2.98, -1.44], "O158": [2.4, 4.99]}}, {"charge": "0", "net_spin_moment_mu_B": 0, "atoms": [{"atom": "H238", "bonds_angstrom": {"Hf215": 1.956, "Hf148": 1.997}, "bond_angles_degrees": [160.5], "iao_charge": -0.32}, {"atom": "H239", "bonds_angstrom": {"Hf190": 2.011, "Hf148": 2.036, "Hf171": 2.067}, "bond_angles_degrees": [111.0, 111.8, 112.8]}, {"atom": "Hf190", "bonds_angstrom": {"O231": 2.007, "H239": 2.011, "O162": 2.034, "O186": 2.041, "O209": 2.055, "O216": 2.082}, "iao_charge": 1.45, "iao_charge_in_the_clean_stack": 1.51}, {"atom": "Hf148", "bonds_angstrom": {"H238": 1.997, "H239": 2.036, "O150": 2.103, "O229": 2.103, "O188": 2.112, "O200": 2.231, "O162": 2.232, "O189": 2.378}, "iao_charge": 1.42, "iao_charge_in_the_clean_stack": 1.54}, {"atom": "Hf171", "bonds_angstrom": {"O149": 2.062, "H239": 2.067, "O144": 2.086, "O209": 2.174, "O207": 2.223, "O189": 2.234, "O232": 2.287, "O200": 2.383}, "iao_charge": 1.5, "iao_charge_in_the_clean_stack": 1.56}, {"atom": "O158", "bonds_angstrom": {"Hf169": 2.005, "Hf147": 2.164, "Hf143": 2.283}, "bond_angles_degrees": [102.5, 125.4, 132.1], "iao_charge": -0.82, "iao_charge_in_the_clean_stack": -0.84}, {"atom": "Hf215", "bonds_angstrom": {"H238": 1.956, "O233": 1.959, "O221": 2.04, "O151": 2.079, "O161": 2.128, "O128": 2.261}, "iao_charge": 1.54, "iao_charge_in_the_clean_stack": 1.61}], "distances_across_the_defect_angstrom": {"Hf190–Hf148": 3.33, "Hf190–Hf171": 3.4, "Hf148–Hf171": 3.4}, "new_bonds_angstrom": {"Hf148–H238": 2.0, "Hf148–H239": 2.04, "Hf171–H239": 2.07, "Hf190–H239": 2.01, "Hf215–H238": 1.96}, "broken_bonds_angstrom": {"O158–Hf215": 3.15}, "largest_move_of_a_host_atom_angstrom": {"within 5 Å": 0.39, "beyond": 0.2}, "localised_orbitals": [{"eV": -1.82, "spin": "both", "filling": 1.0, "share_on_the_near_atoms": 0.72, "largest_shares": {"H238": 0.35, "O188": 0.09, "H239": 0.07}}], "included_correction_for_periodic_images_eV": -0.01}], "hydrogen's_vibrations_in_r²SCAN": {"charge": "+2", "stretches_with_only_that_bond's_atoms_moving_per_cm": [{"bond": "O233–H239", "length_angstrom": 0.981, "with_H": {"harmonic": 3456, "anharmonic_fundamental": 3201}, "with_D": {"harmonic": 2516, "anharmonic_fundamental": 2382}}], "harmonic_modes_of_its_H_with_all_other_atoms_held_per_cm": [702, 1015, 1100, 1179, 1424, 3353], "their_zero_point_energy_eV": {"H": 0.544, "D": 0.385}}, "higher_forms_with_the_passivant": {"charge +4": {"HSE06": [{"eV_higher": 0.07, "net_spin_moment_mu_B": 0, "new_bonds_angstrom": {"O118–Hf143": 2.5, "O131–Hf215": 2.33, "Hf160–O228": 2.17, "O216–H239": 0.99, "O233–H238": 0.98}, "broken_bonds_angstrom": {"O128–Hf215": 3.31, "Hf136–O233": 2.97, "Hf138–O200": 3.16, "Hf142–O172": 3.18, "Hf143–O158": 2.86, "Hf156–O228": 3.23, "O162–Hf170": 3.21}}], "r²SCAN": [{"eV_higher": 0.69, "net_spin_moment_mu_B": 0, "new_bonds_angstrom": {"O159–Hf190": 2.39, "Hf179–O181": 2.49}, "broken_bonds_angstrom": {"Hf138–O200": 3.22, "Hf142–O172": 3.2, "O162–Hf170": 3.07}}, {"net_spin_moment_mu_B": 0, "new_bonds_angstrom": {"Hf148–O226": 2.29, "Hf179–O181": 2.55}, "broken_bonds_angstrom": {"Hf142–O172": 3.24, "O162–Hf170": 3.31}}, {"eV_higher": 1.11, "net_spin_moment_mu_B": 0, "new_bonds_angstrom": {"O159–Hf190": 2.16, "O162–H238": 1.0, "Hf168–H238": 2.24, "Hf179–O181": 2.49}, "broken_bonds_angstrom": {"Hf138–O200": 3.24, "Hf142–O172": 3.22, "O159–Hf223": 2.97, "O162–Hf170": 2.94}}]}, "charge +3": {"HSE06": [{"eV_higher": 0.06, "net_spin_moment_mu_B": 1, "new_bonds_angstrom": {"O118–Hf143": 2.58, "O131–Hf215": 2.42, "Hf148–O226": 2.45, "Hf160–O228": 2.17, "O233–H239": 0.98}, "broken_bonds_angstrom": {"O128–Hf215": 3.23, "Hf136–O233": 3.03, "Hf142–O172": 3.06, "Hf143–O158": 2.86, "Hf156–O228": 3.23, "O162–Hf170": 3.18}}], "r²SCAN": [{"eV_higher": 0.06, "net_spin_moment_mu_B": 1, "new_bonds_angstrom": {"O118–Hf143": 2.57, "O131–Hf215": 2.41, "Hf148–O226": 2.49, "Hf160–O228": 2.18, "O233–H239": 0.98}, "broken_bonds_angstrom": {"O128–Hf215": 3.23, "Hf136–O233": 3.0, "Hf142–O172": 3.05, "Hf143–O158": 2.84, "Hf156–O228": 3.22, "O162–Hf170": 3.15}}, {"net_spin_moment_mu_B": 1, "new_bonds_angstrom": {"Hf179–O181": 2.53, "O231–H238": 0.98}}, {"eV_higher": 0.69, "net_spin_moment_mu_B": 1, "new_bonds_angstrom": {"Hf148–O226": 2.43, "Hf179–O181": 2.59}, "broken_bonds_angstrom": {"O162–Hf170": 3.02}}]}, "charge +2": {"r²SCAN": [{"eV_higher": 0.27, "net_spin_moment_mu_B": 0, "new_bonds_angstrom": {"Hf148–H239": 2.04, "Hf171–H239": 2.19, "Hf179–O181": 2.61, "Hf190–H239": 2.07, "O231–H238": 0.98}}, {"eV_higher": 0.58, "net_spin_moment_mu_B": 0, "new_bonds_angstrom": {"Hf148–H239": 2.08, "Hf171–H239": 2.17, "Hf190–H239": 2.03}}, {"eV_higher": 0.68, "net_spin_moment_mu_B": 0, "new_bonds_angstrom": {"Hf130–H238": 2.24, "Hf148–H239": 2.07, "O149–H238": 1.04, "Hf171–H239": 2.11, "Hf190–H239": 2.05}}, {"eV_higher": 0.79, "net_spin_moment_mu_B": 0, "new_bonds_angstrom": {"Hf136–H238": 2.19, "Hf148–H239": 2.1, "Hf171–H239": 2.18, "O200–H238": 1.02}, "broken_bonds_angstrom": {"O128–Hf215": 2.99}}, {"eV_higher": 1.12, "net_spin_moment_mu_B": 0, "new_bonds_angstrom": {"Hf148–H239": 2.05, "Hf171–H238": 2.26, "Hf171–H239": 2.23, "Hf179–O181": 2.62, "Hf190–H239": 2.04, "O232–H238": 1.01}}, {"eV_higher": 2.41, "net_spin_moment_mu_B": 0, "new_bonds_angstrom": {"O118–Hf143": 2.7, "O131–Hf215": 2.39, "Hf160–O228": 2.19, "O188–H238": 0.98, "O233–H239": 1.0}, "broken_bonds_angstrom": {"O128–Hf215": 3.15, "Hf142–O172": 2.92, "Hf156–O228": 3.25, "O162–Hf170": 3.04, "O186–Hf220": 2.94}}, {"eV_higher": 2.46, "net_spin_moment_mu_B": 0, "new_bonds_angstrom": {"O118–Hf143": 2.62, "O128–Hf217": 2.74, "O131–Hf215": 2.36, "Hf160–O228": 2.21, "O216–H239": 0.99, "O233–H238": 1.0}, "broken_bonds_angstrom": {"O128–Hf215": 3.25, "Hf142–O172": 2.97, "Hf156–O228": 3.17}}, {"eV_higher": 2.62, "net_spin_moment_mu_B": 0, "new_bonds_angstrom": {"O118–Hf143": 2.72, "O131–Hf215": 2.4, "O216–H239": 1.0, "O233–H238": 1.0}, "broken_bonds_angstrom": {"O128–Hf215": 3.22, "Hf142–O172": 2.93}}, {"eV_higher": 2.8, "net_spin_moment_mu_B": 0, "new_bonds_angstrom": {"Hf179–O181": 2.59, "O231–H238": 0.99}}, {"eV_higher": 3.0, "net_spin_moment_mu_B": 0, "new_bonds_angstrom": {"O188–H239": 0.98}, "broken_bonds_angstrom": {"O186–Hf220": 2.93}}]}, "charge 0": {"r²SCAN": [{"eV_higher": 0.6, "net_spin_moment_mu_B": 0, "new_bonds_angstrom": {"Hf156–H238": 2.04, "Hf171–H239": 2.18, "Hf190–H239": 2.08, "Hf235–H238": 2.02}}, {"eV_higher": 0.69, "net_spin_moment_mu_B": 0, "new_bonds_angstrom": {"Hf148–H238": 2.05, "Hf171–H238": 2.15, "Hf190–H238": 2.04, "Hf190–H239": 1.95, "Hf235–H239": 2.02}}]}}, "run_times": ["r²SCAN relaxation in our DFT code, 28 runs (236 to 238 atoms): 120 to 1,095 s each on 16 vCPUs (AMD EPYC, AMD EPYC 9755, Intel Xeon, Intel Xeon 6975P-C).", "search of the defect's forms with the learned potential PET-MAD, 6 runs (236 to 238 atoms): 136 to 403 s each on 16 vCPUs (AMD EPYC, Intel Xeon).", "r²SCAN single point with a search for lower states in our DFT code, 6 runs (236 to 238 atoms): 243 to 1,348 s each on 16 vCPUs (AMD EPYC, Intel Xeon).", "r²SCAN rough single points on the proposed forms in our DFT code, 14 runs (236 to 238 atoms): 48 to 211 s each on 16 vCPUs (AMD EPYC, AMD EPYC 9755, Intel Xeon, Intel Xeon 6975P-C).", "relaxations with a learned potential, and not DFT, 16 runs (236 to 238 atoms): 5 to 16 s each on one shared H100.", "HSE06 relaxation in our DFT code, 7 runs (236 to 238 atoms): 544 to 2,845 s each on 16 vCPUs (AMD EPYC, Intel Xeon).", "HSE06 single point with a search for lower states in our DFT code, 6 runs (236 to 238 atoms): 1,194 to 3,691 s each on 32 vCPUs (AMD EPYC, AMD EPYC 9755, Intel Xeon).", "HSE06 relaxation in our DFT code (236 atoms): 1,872 s on 32 vCPUs (AMD EPYC 9755).", "r²SCAN relaxation in our DFT code, 40 runs (237 to 238 atoms): 12 to 49 s each on one H100.", "r²SCAN single point with a search for lower states in our DFT code, 6 runs (238 atoms): 16 to 20 s each on one H100.", "HSE06 relaxation in our DFT code, 6 runs (238 atoms): 20 to 38 s each on one H100.", "HSE06 single point with a search for lower states in our DFT code, 5 runs (238 atoms): 60 to 64 s each on one H100.", "HISS single point with a search for lower states in our DFT code, 7 runs (236 to 238 atoms): 72 to 83 s each on one H100.", "HISS single point with a search for lower states in our DFT code (237 atoms): 1,365 s on 32 vCPUs (AMD EPYC).", "TASK single point with a search for lower states in our DFT code, 7 runs (236 to 238 atoms): 17 to 27 s each on one H100.", "TASK single point with a search for lower states in our DFT code (237 atoms): 240 s on 16 vCPUs (AMD EPYC).", "r²SCAN displacements of hydrogen in our DFT code (238 atoms): 1,422 s on 16 vCPUs (Intel Xeon 6975P-C)."]}